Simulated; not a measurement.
{"material": "amorphous Ta₂O₅", "defect": "S in place of Ta", "method": "These results are calculated by density functional theory, in the hybrid HSE06 unless a key names another functional. The film is modelled by 6 periodic cells, with no surface, which were chosen from 8 for a low energy and a wide gap. First the learned potential PET-MAD-S 1.6 quenched them from the melt at about 70 K/ps, with springs to keep hot anions from pairing. r²SCAN then aged each by keeping whichever of over 100 local disturbances lowered it, and r²SCAN+rVV10 relaxed it to zero stress. Plain r²SCAN then relaxed its atoms once more. Each site is a random Ta atom of a cell. The film only relaxes about the defect, and isn't melted or annealed with it, so an impurity that was there during growth may be bonded otherwise. Our plane-wave PAW DFT code relaxed each charge at fixed volume and spin, first in r²SCAN (500 eV) from distorted starts and from the neighbouring charges' structures, and then in HSE06 (450 eV) from the best of those, at Γ. Spin–orbit coupling and zero-point motion are left out. Charged cells have Kumagai and Oba's correction, and vertical levels that of Gake et al., both in our own code, with the film's dielectric constants from perturbation theory in r²SCAN, at Γ in one to three of its cells.", "known_error": "In our tests, mostly on vacancies, H and main-group guests in oxides and nitrides, a site's thermodynamic level in HSE06 moved by 0.05 eV in VASP at the same structures (root mean square), by 0.2 in a cell four times as large, and by 0.2 with 60% more starts, which moved a mean of six sites by 0.1. Most hardly moved, and a few by 1 eV or more. Those starts moved HSE06's vertical levels by 0.4 eV, and formation energies in both HSE06 and r²SCAN by 0.2, apart from two sites in Si₃N₄. Where we compared them, HSE06's gaps of such cells lay from about 1.5 eV under measured ones (SiO₂ and AlN) to about 1 over (Nb₂O₅), so whether a level near an edge is in a real film's gap isn't settled.", "check_against_measurements": "In HSE06, eleven vertical levels in amorphous oxides were 0.9 eV from measured absorption, photoemission and detrapping energies (root mean square), which misses our bar of 0.6, though an absorption also has the attraction that these leave out. The error in a change was 1.2 eV, against 2.1 for predicting none. HSE06's thermodynamic levels in two silicate glasses failed against redox potentials in melts: under 80% of pairs were in order, and changes were worse than predicting none. A melt compensates each charge and these cells don't, and the errors follow the defect's charge, by about 1 eV for each unit.", "definitions": "A level is the Fermi level at which two relaxed charges are equal in energy, whatever barrier lies between them. A vertical level keeps the atoms of its first charge, and has no attraction between electron and hole. Each method's edges are its own highest filled and lowest empty levels of the same cell with nothing added. They can be tail states, and they and the film's own traps can lie on the miscoordinated atoms that a fast quench leaves. U is the level at which a charge gains an electron less that at which it loses one. It is given only at sites where every carrier is on or beside the defect, and the spin on the S changes in both steps with no bond between anions made or broken, so its mean needn't be the difference of the mean levels. A carrier counts as spread if under about half of it lies in a sphere of 15 atoms' volume. So small a cell can't hold a shallow, hydrogen-like state. A state with no unpaired electron is spin-restricted. Each method has its own state of each charge, which is the lowest that it found, except that one with a spread carrier has to be 0.7 eV lower to count, and one with a carrier trapped elsewhere 0.5 eV. Charges that weren't tried can be lower, as the film itself can trap further carriers. A bond is any contact within 0.45 Å of the covalent radii's sum that no third atom bridges at over 80°. Formation energies have the Fermi level at the method's own valence edge, and exchange atoms with orthorhombic S₈ and bcc Ta. They leave out what the glass itself gained, where undoing the defect shows a gain. If the S held all the change, its formal valence would be the charge plus 5. An atom's spin or share is that in its Voronoi cell.", "charges_tried": ["+1", "0", "−1"], "site": "4 of 6", "place_angstrom": [7.51, 7.32, 9.38], "bonds_of_the_Ta_that_was_there_in_r2scan": "O at 1.89, O at 1.91, O at 1.92, O at 2.06, O at 2.14, O at 2.14 Å", "the_host_cells_atoms_by_number_of_bonds_in_r2scan": {"O": {"2": 60, "3": 15}, "Ta": {"4": 1, "5": 14, "6": 14, "7": 1}}, "structure_before_relaxing_made_from_the_r2scan_host": {"lattice_angstrom": [[11.385, -0.149, 0.019], [-0.15, 11.592, -0.033], [0.018, -0.032, 11.585]], "positions_angstrom": {"O1": [10.08, 2.67, 7.03], "O2": [6.6, 0.81, 3.03], "O3": [1.36, 6.99, 7.25], "O4": [3.78, 0.42, 7.86], "O5": [0.48, 7.33, 9.8], "O6": [8.26, 4.22, 11.68], "O7": [0.49, 2.14, 9.58], "O8": [6.89, 9.37, 9.47], "O9": [7.6, 3.61, 7.08], "O10": [2.51, 10.36, 0.51], "O11": [4.69, 9.65, 7.81], "O12": [7.02, 8.35, 1.96], "O13": [11.04, 9.82, 5.12], "O14": [7.84, -1.3, 3.63], "O15": [6.18, 9.3, 5.57], "O16": [6.3, 3.47, 1.63], "O17": [4.39, 12.11, 4.33], "O18": [3.3, 6.65, 11.03], "O19": [7.62, 5.57, 5.23], "O20": [2.9, 8.93, 9.8], "O21": [3.16, 3.26, 3.51], "O22": [10.96, 4.2, 2.57], "O23": [5.86, 11.61, 6.14], "O24": [5.0, 9.76, 3.15], "O25": [5.49, 5.91, 6.39], "O26": [0.71, 3.21, 4.6], "O27": [2.99, 5.38, 8.45], "O28": [10.39, 6.23, 0.28], "O29": [1.05, 8.03, 0.74], "O30": [7.23, 1.32, 10.94], "O31": [9.91, 0.61, 10.91], "O32": [1.83, 5.92, 3.08], "O33": [3.13, 7.97, 2.15], "O34": [2.7, 1.44, 5.53], "O35": [10.83, 11.57, 8.2], "O36": [8.93, 3.02, 9.53], "O37": [5.44, 6.15, 1.56], "O38": [9.92, 4.56, 5.12], "O39": [10.57, 9.06, 7.38], "O40": [4.81, 8.71, 12.05], "O41": [4.74, -0.13, -0.85], "O42": [8.76, 2.34, 4.22], "O43": [1.4, 4.73, 10.34], "O44": [5.26, 4.44, 10.68], "O45": [5.44, 7.28, 4.06], "O46": [7.19, 8.03, 7.38], "O47": [10.53, 6.99, 5.65], "O48": [8.61, 5.39, 2.57], "O49": [8.7, 2.24, 1.59], "O50": [7.46, 10.57, 0.38], "O51": [10.63, 3.26, 0.09], "O52": [1.69, 3.47, 1.33], "O53": [5.51, 6.9, 9.08], "O54": [4.97, 2.94, 6.67], "O55": [10.93, 4.89, 8.23], "O56": [8.29, 5.77, 8.56], "O57": [1.56, 8.15, 4.63], "O58": [6.59, 11.63, 8.61], "O59": [1.82, 9.71, 7.11], "O60": [1.99, 11.42, 9.68], "O61": [3.05, 2.33, 10.8], "O62": [9.18, 7.98, 10.01], "O63": [1.12, 0.97, 0.16], "O64": [9.67, 8.7, 1.1], "O65": [7.14, 6.5, 11.04], "O66": [0.72, 9.73, 2.76], "O67": [3.63, 1.03, 1.75], "O68": [6.24, 3.42, 4.28], "O69": [1.26, 0.86, 3.19], "O70": [10.63, 0.6, 5.22], "O71": [8.32, 10.63, 6.8], "O72": [10.82, 6.96, 3.08], "O73": [11.19, 9.85, 10.6], "O74": [8.25, 7.74, 4.51], "O75": [9.77, 11.05, 2.4], "Ta76": [10.14, 10.75, 6.67], "Ta77": [4.39, 1.2, 6.33], "Ta78": [9.17, 4.08, 8.09], "Ta79": [6.02, 10.81, 4.24], "Ta80": [3.07, 0.58, 0.01], "Ta81": [1.41, 4.15, 3.03], "Ta82": [7.3, 2.46, 2.95], "Ta83": [11.18, 10.98, 3.55], "Ta84": [1.27, 3.03, 11.06], "Ta85": [6.26, 4.25, 5.96], "Ta86": [4.24, 5.78, 9.75], "Ta87": [8.92, 2.14, 11.29], "Ta88": [6.42, 4.98, 0.48], "Ta89": [9.8, 4.78, 1.17], "Ta90": [3.02, 1.44, 3.56], "Ta91": [6.43, 11.18, 10.41], "Ta92": [1.08, 5.91, 8.8], "Ta93": [5.16, 7.96, 2.25], "Ta94": [10.33, 2.7, 5.2], "Ta95": [8.29, 9.75, 1.81], "Ta96": [1.19, 7.81, 2.8], "Ta97": [0.49, 8.29, 6.22], "Ta98": [10.72, 8.1, 11.14], "Ta99": [2.96, 10.22, 8.42], "Ta100": [6.54, 9.98, 7.49], "Ta101": [2.94, 8.55, 11.71], "Ta102": [0.22, 0.26, 10.04], "Ta103": [6.63, 7.31, 5.51], "Ta104": [9.4, 6.22, 4.26], "S105": [7.51, 7.32, 9.38]}}, "gap_in_hse06_ev": 5.05, "gap_in_r2scan_ev": 3.94, "levels": [{"charges": "+1/0", "above_valence_edge_in_hse06_ev": 4.35, "below_conduction_edge_in_hse06_ev": 0.71, "above_valence_edge_in_r2scan_ev": 3.38}, {"charges": "0/−1", "above_valence_edge_in_hse06_ev": 1.59, "below_conduction_edge_in_hse06_ev": 3.46, "above_valence_edge_in_r2scan_ev": 0.84}, {"charges": "+1/−1", "above_valence_edge_in_hse06_ev": 2.97, "below_conduction_edge_in_hse06_ev": 2.08, "above_valence_edge_in_r2scan_ev": 2.11}], "vertical_levels": [{"from_charge": "0", "to_charge": "+1", "above_valence_edge_in_hse06_ev": -0.21, "below_conduction_edge_in_hse06_ev": 5.26, "notes_on_hse06": ["Here it lies within the valence band."]}, {"from_charge": "0", "to_charge": "−1", "above_valence_edge_in_hse06_ev": 3.7, "below_conduction_edge_in_hse06_ev": 1.35}], "u_by_charge_in_hse06_ev": {"0": -2.75}, "states_in_hse06": [{"charge": "+1", "unpaired_electrons": 0, "lowest_of_the_charges_tried_at_fermi_levels": "below 2.97 eV", "formation_energy_in_r2scan_ev": 5.06, "correction_included_in_hse06_ev": -0.12, "bonds_of_the_added_S": "O at 1.45, O at 1.47, O at 1.48, O at 1.49 Å", "unpaired_electrons_tried_in_either_method": [0], "starts": {"HSE06": 1, "r²SCAN": 8}, "largest_force_ev_per_angstrom": 0.036, "relaxed_positions_of_atoms_that_moved_over_0.15_angstrom": {"O1": [10.38, 3.0, 6.97], "O2": [5.39, 1.22, 3.47], "O3": [1.36, 6.94, 7.48], "O4": [3.51, 0.5, 7.91], "O5": [0.92, 7.6, 10.16], "O6": [8.3, 3.96, 11.76], "O8": [6.98, 9.93, 9.05], "O9": [8.08, 4.38, 7.18], "O10": [2.58, 10.12, 0.43], "O11": [4.6, 9.76, 7.56], "O12": [6.96, 8.72, 2.02], "O14": [7.3, -0.19, 3.06], "O15": [6.16, 9.54, 5.14], "O16": [6.41, 3.4, 2.08], "O17": [3.57, 11.11, 4.31], "O18": [2.85, 6.36, 11.04], "O19": [7.55, 5.73, 4.93], "O20": [3.13, 8.82, 9.71], "O22": [11.02, 4.38, 2.45], "O23": [5.75, 11.75, 5.88], "O24": [4.86, 9.91, 2.45], "O25": [5.55, 5.95, 6.18], "O26": [0.61, 3.2, 4.4], "O27": [3.64, 6.04, 8.81], "O28": [10.45, 6.19, 0.02], "O29": [0.75, 8.17, 0.92], "O30": [7.33, 1.46, 10.48], "O31": [9.96, 0.5, 11.05], "O33": [3.01, 7.93, 1.95], "O34": [3.71, 1.79, 5.53], "O36": [9.26, 2.93, 9.51], "O37": [5.76, 6.25, 1.94], "O38": [9.72, 4.46, 4.76], "O39": [10.44, 8.96, 7.41], "O40": [4.65, 7.91, 11.65], "O42": [8.89, 1.99, 4.07], "O43": [1.72, 4.37, 9.91], "O44": [5.51, 5.01, 11.15], "O45": [5.13, 7.6, 3.97], "O46": [6.91, 8.24, 6.97], "O47": [10.45, 6.84, 5.73], "O48": [8.49, 5.42, 2.24], "O49": [8.3, 1.75, 1.51], "O50": [7.34, 10.74, 0.15], "O52": [1.72, 3.68, 1.14], "O53": [6.55, 7.1, 9.58], "O54": [5.51, 3.14, 7.21], "O55": [11.14, 5.23, 8.73], "O56": [8.4, 5.58, 9.41], "O57": [1.46, 8.0, 4.8], "O58": [6.0, 12.02, 8.25], "O59": [1.7, 9.62, 7.19], "O60": [1.91, 11.2, 9.75], "O61": [3.14, 2.11, 10.77], "O62": [8.88, 7.84, 10.0], "O64": [9.45, 8.91, 0.97], "O65": [7.71, 6.51, 11.55], "O66": [0.88, 9.74, 2.95], "O67": [3.52, 0.91, 1.74], "O68": [6.72, 3.14, 4.68], "O69": [1.42, 0.82, 3.53], "O70": [10.7, 0.56, 5.38], "O71": [8.26, 10.81, 6.69], "O73": [11.0, 9.72, 10.44], "O74": [8.25, 7.88, 4.39], "O75": [9.75, 10.88, 2.69], "Ta77": [4.84, 1.38, 6.96], "Ta78": [9.66, 4.18, 8.29], "Ta79": [5.4, 10.87, 3.98], "Ta80": [3.07, 0.39, 0.04], "Ta82": [7.23, 1.95, 3.14], "Ta83": [11.27, 10.96, 3.73], "Ta84": [1.44, 2.87, 10.98], "Ta85": [6.56, 4.35, 6.1], "Ta86": [4.68, 6.43, 10.32], "Ta88": [6.8, 4.95, 1.16], "Ta89": [9.93, 4.76, 1.03], "Ta90": [3.27, 1.31, 3.68], "Ta91": [6.38, 11.39, 10.07], "Ta92": [1.65, 6.13, 9.21], "Ta93": [5.01, 8.04, 2.16], "Ta95": [8.09, 10.13, 1.71], "Ta96": [1.2, 7.81, 2.96], "Ta97": [0.44, 8.18, 6.42], "Ta98": [10.59, 8.14, 11.3], "Ta100": [6.44, 10.15, 7.16], "Ta101": [2.51, 8.31, 11.52], "Ta103": [6.54, 7.44, 5.31], "S105": [7.9, 6.75, 10.12]}}, {"charge": "0", "unpaired_electrons": 1, "carriers": "on or beside the defect", "formation_energy_in_r2scan_ev": 8.44, "bonds_of_the_added_S": "O at 1.46, O at 1.47, O at 1.47 Å", "atoms_with_most_spin": [{"atom": "S105", "spin": 0.46}, {"atom": "O56", "spin": 0.16, "from_the_added_atom_angstrom": 1.5, "bonds": "S at 1.47, Ta at 2.19 Å"}, {"atom": "O65", "spin": 0.15, "from_the_added_atom_angstrom": 1.5, "bonds": "S at 1.47, Ta at 2.29 Å"}, {"atom": "O62", "spin": 0.13, "from_the_added_atom_angstrom": 1.5, "bonds": "S at 1.46, Ta at 2.22 Å"}], "unpaired_electrons_tried_in_either_method": [1], "starts": {"HSE06": 1, "r²SCAN": 16}, "largest_force_ev_per_angstrom": 0.031, "relaxed_positions_of_atoms_that_moved_over_0.15_angstrom": {"O2": [5.4, 1.26, 3.45], "O3": [1.44, 7.13, 7.41], "O4": [3.54, 0.67, 7.94], "O5": [0.3, 7.29, 9.82], "O6": [8.27, 4.08, 11.9], "O8": [6.95, 10.0, 9.08], "O9": [7.86, 4.21, 7.31], "O10": [2.65, 10.28, 0.4], "O11": [4.59, 9.91, 7.53], "O12": [7.14, 8.72, 1.99], "O14": [7.33, -0.12, 3.06], "O15": [6.19, 9.54, 5.16], "O16": [6.3, 3.35, 1.97], "O17": [3.62, 11.13, 4.26], "O18": [3.03, 6.62, 10.6], "O19": [7.73, 5.79, 5.27], "O20": [2.96, 9.04, 9.65], "O23": [5.81, 11.8, 5.87], "O24": [4.99, 9.88, 2.52], "O25": [5.46, 5.99, 6.01], "O27": [2.89, 5.03, 8.45], "O30": [7.27, 1.57, 10.55], "O31": [9.88, 0.5, 11.01], "O33": [3.21, 7.92, 1.97], "O34": [3.73, 1.77, 5.52], "O36": [9.19, 2.98, 9.6], "O37": [5.76, 6.18, 1.58], "O40": [4.87, 8.41, 11.73], "O41": [4.71, 0.01, -0.95], "O42": [8.87, 2.14, 3.99], "O43": [1.16, 4.69, 10.43], "O44": [5.24, 4.33, 10.98], "O45": [5.42, 7.5, 3.87], "O46": [6.9, 8.29, 7.04], "O49": [8.27, 1.76, 1.51], "O50": [7.32, 10.81, 0.13], "O51": [10.55, 3.14, 0.32], "O53": [5.43, 6.37, 8.93], "O54": [5.39, 3.25, 7.21], "O55": [11.16, 4.88, 8.1], "O56": [8.84, 5.69, 9.23], "O58": [6.07, 12.12, 8.25], "O59": [1.7, 9.84, 7.07], "O62": [8.97, 7.93, 10.11], "O64": [9.57, 9.05, 0.89], "O65": [7.36, 6.38, 11.07], "O68": [6.64, 3.26, 4.61], "O69": [1.46, 0.84, 3.46], "O71": [8.3, 10.83, 6.68], "O73": [11.17, 9.78, 10.45], "O74": [8.34, 7.87, 4.42], "O75": [9.77, 11.01, 2.61], "Ta77": [4.87, 1.44, 6.94], "Ta78": [9.5, 3.93, 8.12], "Ta79": [5.47, 10.9, 3.99], "Ta82": [7.18, 1.98, 3.09], "Ta85": [6.45, 4.41, 6.05], "Ta86": [4.21, 5.45, 9.73], "Ta88": [6.45, 4.72, 0.73], "Ta90": [3.32, 1.32, 3.64], "Ta91": [6.36, 11.5, 10.09], "Ta92": [1.2, 5.93, 8.9], "Ta93": [5.23, 8.04, 2.07], "Ta95": [8.21, 10.15, 1.6], "Ta98": [10.85, 8.13, 11.29], "Ta99": [2.92, 10.37, 8.3], "Ta100": [6.46, 10.2, 7.19], "Ta101": [3.03, 8.47, 11.5], "Ta103": [6.64, 7.47, 5.35], "S105": [8.09, 6.79, 9.86]}}, {"charge": "−1", "unpaired_electrons": 0, "carriers": "on or beside the defect", "lowest_of_the_charges_tried_at_fermi_levels": "above 2.97 eV", "formation_energy_in_r2scan_ev": 9.28, "correction_included_in_hse06_ev": 0.19, "bonds_of_the_added_S": "O at 1.52, O at 1.53, O at 1.54 Å", "unpaired_electrons_tried_in_either_method": [0, 2], "starts": {"HSE06": 1, "r²SCAN": 26}, "largest_force_ev_per_angstrom": 0.032, "relaxed_positions_of_atoms_that_moved_over_0.15_angstrom": {"O2": [5.79, 1.31, 3.43], "O3": [1.5, 7.12, 7.41], "O4": [3.51, 0.73, 7.9], "O5": [0.34, 7.23, 9.83], "O6": [8.26, 4.13, 11.92], "O7": [0.33, 2.13, 9.72], "O8": [6.96, 10.06, 9.09], "O9": [7.86, 4.19, 7.46], "O10": [2.6, 10.25, 0.35], "O11": [4.59, 9.97, 7.61], "O12": [7.11, 8.57, 1.63], "O14": [7.53, -0.72, 3.12], "O15": [6.06, 9.53, 5.19], "O16": [6.24, 3.74, 1.97], "O17": [3.76, 11.19, 4.12], "O18": [3.26, 6.65, 10.21], "O19": [7.77, 5.95, 5.58], "O20": [2.81, 9.08, 9.58], "O23": [5.87, 11.8, 5.87], "O24": [5.05, 9.91, 2.48], "O25": [5.35, 6.2, 5.85], "O27": [2.86, 4.77, 8.36], "O28": [10.35, 6.25, 0.46], "O30": [7.18, 1.61, 10.7], "O31": [9.85, 0.54, 11.13], "O33": [3.18, 7.92, 1.91], "O34": [3.83, 1.75, 5.42], "O36": [9.14, 2.87, 9.69], "O37": [5.58, 6.26, 1.29], "O40": [4.76, 8.5, 11.61], "O41": [4.67, -0.01, -0.99], "O43": [1.3, 4.71, 10.5], "O44": [5.14, 4.26, 10.8], "O45": [5.56, 7.51, 3.68], "O46": [6.9, 8.35, 7.03], "O48": [8.67, 5.4, 2.76], "O49": [8.19, 1.96, 1.7], "O50": [7.34, 10.84, 0.11], "O51": [10.53, 3.16, 0.36], "O53": [5.63, 5.66, 8.29], "O54": [5.31, 3.25, 7.23], "O55": [11.24, 4.79, 8.15], "O56": [9.08, 5.61, 9.36], "O58": [6.07, 12.2, 8.28], "O59": [1.73, 9.91, 6.99], "O62": [9.01, 7.8, 10.24], "O64": [9.69, 8.94, 1.02], "O65": [7.23, 6.25, 10.79], "O68": [6.51, 3.66, 4.81], "O69": [1.47, 0.84, 3.48], "O71": [8.31, 10.81, 6.69], "O74": [8.32, 7.89, 4.31], "Ta77": [4.89, 1.45, 6.91], "Ta78": [9.49, 3.93, 8.3], "Ta79": [5.68, 10.93, 3.95], "Ta81": [1.54, 4.1, 3.13], "Ta82": [7.08, 2.63, 3.26], "Ta85": [6.34, 4.71, 6.42], "Ta86": [4.27, 5.29, 9.4], "Ta87": [8.87, 2.08, 11.53], "Ta89": [9.84, 4.8, 1.37], "Ta90": [3.29, 1.29, 3.58], "Ta91": [6.33, 11.55, 10.11], "Ta92": [1.23, 5.89, 8.9], "Ta93": [5.21, 8.11, 1.94], "Ta95": [8.2, 10.05, 1.55], "Ta99": [2.88, 10.45, 8.29], "Ta100": [6.47, 10.21, 7.22], "Ta101": [2.93, 8.45, 11.4], "Ta103": [6.63, 7.56, 5.28], "Ta104": [9.45, 6.35, 4.35], "S105": [8.1, 6.76, 9.62]}}]}